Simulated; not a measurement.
{"formula": "Y2Co3", "space_group": "Immm", "property": "magnetocrystalline anisotropy and orbital moments", "method": {"name": "r²SCAN with spin–orbit coupling, in the projected form, by second variation, summed by tetrahedra", "program": "dft", "known_error": "On 20 ferromagnetic metals in our tests, given their measured structures and orders, it had the measured easy direction for 16 and the anisotropy constant within a factor of two for 10, but another order can reverse its sign. r²SCAN has no unique form for spins that can tilt. On 60 random magnets with small cells, in the DFT code but with smearing, older PAW data and coarser k-meshes, the spin–orbit part in its multicollinear form, which we trust less, differed from the projected form's by a median of 21%, and had the other sign for 6. In the projected form, second variation came within 10% of self-consistent runs for 56 of the 58 of those that had both."}, "notes": ["The anisotropy is for 0 K, and includes the dipolar energy. We haven't tested the orbital moments against measurements.", "The remaining notes are on the crystal's structure and ground state.", "r²SCAN can give a metal moments that are too large, or that the real one lacks, and can choose the wrong order."], "structure": {"cell": {"a": 4.221, "b": 4.833, "c": 8.778}, "sites": [["Y", "4i", 0, 0, 0.3091], ["Co", "2b", 0, 0.5, 0.5], ["Co", "4g", 0, 0.2539, 0]], "relaxed_in": "r²SCAN", "starting_structure": "a calculated one from the Alexandria database"}, "values": {"anisotropy_constant_MJ_per_m3": 0.5, "anisotropy_energy_meV_per_magnetic_atom": 0.092, "easy_axis": "c", "hard_axis": "b", "direction_is_clear_of_the_k_point_error": true, "orbital_moments_μB": {"spins along c": {"Y": -0.009, "Co1": 0.075, "Co2": 0.076}, "spins along a": {"Y": -0.003, "Co1": 0.074, "Co2": 0.069}}}, "ground_state": {"method": "r²SCAN", "program": "dft", "energy_above_hull_meV_per_atom": 0, "magnetic_order": "antiferromagnetic"}, "notes_on_the_results": {"notes": ["In the calculated order, spins are parallel out to 4.22 Å, and opposed in all of the Co1–Co2 pairs at 4.55 Å and in none of the Co1–Co1 pairs at 4.83 Å. An element's sites are numbered as they come in the structure. The real crystal's pattern can be another.", "Spin–orbit coupling is added to the collinear state by second variation. In r²SCAN the spin moments within atomic spheres are Y ±0.13, Co1 ±1.77, Co2 ±1.60 μB.", "The easiest direction is c. Spins along a cost 0.092 meV per magnetic atom more, and along b, the hardest, 0.123. The barrier between the first two is K = 0.50 MJ/m³, to within about 0.02 from the k-points and how they are summed.", "In meV per magnetic atom, the energy along a less that along c is made of +0.140 from spin–orbit coupling in second variation with smearing, −0.006 from removing the smearing and −0.042 from the dipolar fields between the atoms (without a sample's shape). Half the change in each element's spin–orbit energy is Y −0.007, Co +0.146. That splits what two elements cause together equally between them, and would add up to the first part if second order were exact.", "Orbital moments are means over a site's atoms, projected on orthogonalised (Löwdin) atomic orbitals, in second variation, and positive where parallel to the atom's spin.", "The dipolar part is summed over the spin density of the run without spin–orbit coupling. It leaves out each atom's field on itself, taking an atom to be all the points that lie nearest to it. With touching spheres as the atoms, it would be −0.043 meV per magnetic atom, in place of −0.042.", "In its projected form, r²SCAN sees the spin density only along the direction that is being tested, so a tilt of the spins away from that direction has no exchange field.", "The finest k-mesh has 1,728 points. The directions' energies are summed on it by tetrahedra, which have no smearing but converge more slowly with the k-mesh. The density, the spin and orbital moments and the elements' shares have a Gaussian smearing of 0.1 eV. The PAW data and the cutoff, of 561 eV, are the defaults of the DFT code."]}, "run_times": {"this_property": ["r²SCAN single point (10 atoms, 216 k-points, spin-polarised): 19 s on 4 vCPUs (Intel Xeon).", "NumPy and SciPy, dipolar sum over the spin density: 5 s on 4 vCPUs (Intel Xeon).", "r²SCAN single point with force-theorem magnetic anisotropy, continued from the converged state (10 atoms, 216 k-points, 1,728-point k-mesh for the non-self-consistent bands, spin-polarised): 4.4 min on 4 vCPUs (Intel Xeon).", "Together these used 19 vCPU-minutes."]}}